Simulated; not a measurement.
{"material": "Hf0.5Zr0.5O2 with Sc on 3.12% of the cation sites and P on 3.12% of the cation sites, stress-free", "series": ["Hf0.5Zr0.5O2 with 1 Sc on cation sites and 1 X on cation sites, in a cell of 32 formula units, stress-free: the element X changes", "Hf0.5Zr0.5O2 with 1 X on cation sites and 1 P on cation sites, in a cell of 32 formula units, stress-free: the element X changes", "Fluorite oxides with 1 Sc on cation sites and 1 P on cation sites, in a cell of 32 formula units, stress-free: the host changes", "Hf0.5Zr0.5O2 with n Sc on cation sites and n P on cation sites, in a cell of 32 formula units, stress-free: the number n changes"], "method": "Plane-wave PAW DFT in our DFT code, with static nuclei, in a neutral periodic cell of 32 formula units, Hf15Zr15ScPO64. Structures were searched with the learned potential PET-MAD, which also proposed the steps, and relaxed on r²SCAN+rVV10's forces at the k-point (¼, ¼, ¼). Values in r²SCAN, PBEsol and LDA are each relaxed again in that functional, on its own lattice, and HSE06's are single points on the r²SCAN+rVV10 structures. Energies, gaps and charges are taken on four k-points that include Γ, after a search for lower electronic states, which also tries spin in the main method, and in the others if the gap is narrow. A gap is between the last filled and the first empty level there, a defect's included. The smooth cutoff is centred at 570 eV, or 510 eV in HSE06. The cell's edges are free and its angles held. The polar phase's long axis is a, its polar and spacer layers alternate along b, and its polar axis is c. Space groups are those of the pure oxides. The starting state was tested for a plateau by relaxing its atoms further, towards 0.001 eV/Å, and then its cell if they moved, and any fall of over 0.5 meV per formula unit was kept. The reversed states and any minimum on a route weren't tested so. The cations are in one fixed quasi-random arrangement. Coordinations are Hoppe's effective ones, with their weighted bond lengths. The dopants' and vacancies' sites aren't searched again in the reversed state, so it can differ in energy. Uniform reversal is a climbing elastic band on which the rows of anions along c are held in step, as is the ions' net shift along a and b. The atoms are otherwise free. A barrier is its top over the starting state. That top wasn't tested for a second unstable direction, so a lower way may lie beside it. The polarisation is half the charge that a reversal moves along c, by Berry phases. Those phases, and the images' and the reversed state's energies, are at (¼, ¼, ¼). The steepest slope is the field along c at which the band's own path would run downhill throughout. Nothing is relaxed in a field, so it only estimates the intrinsic coercive field. Real films switch by nuclei and moving walls, at lower fields. The free path holds no atoms, and its barrier depends on the cell's size. It was searched with PET-MAD, on which its way between the saddles rests. The other methods have only the saddle that is highest in the main one.", "known_errors": ["The checks against measurements give mean differences, for r²SCAN+rVV10 unless another method is named. Our marks were set beforehand. A value's is in brackets, and changes between compositions or stresses have to be within 50% of their size, with 80% going the right way.", "The polarisation by the tetragonal route, against spontaneous ones inferred from Y-doped HfO2 films: 12% off on 3 values (mark 20%). This met our marks.", "That polarisation, against √3 times the remanent one of (111) HfO2 films with Ce, Y or Zr: 2.1 times as large on 5 values (mark 20%); the changes are 46% off; 2 of 2 go the right way. This missed our marks. A remanent value counts only the part of a film that is polar and switches.", "The steepest slope of a uniform reversal's energy against its polarisation, on the route where it's least, against the coercive fields along c of (111) HfO2 films with Ce, Y or Zr: 7.7 times as large on 5 values (mark 50%). This missed our marks. Films switch by nuclei and moving walls.", "Barriers have no measured values. Other dopants weren't checked, nor the effects of vacancies or strain.", "VASP's r²SCAN+rVV10 differs by 4% on 22 barriers (of 74 meV per formula unit on average).", "In undoped crystals, on 24 barriers (of 106 meV per formula unit on average), the differences from the RPA are 5% for r²SCAN+rVV10, 7% for r²SCAN, 5% for PBEsol, 9% for LDA and 12% for HSE06.", "The free path is searched twice, the second time harder, and the lower sound one is kept. ", "Our DFT code warns that the Berry phases' mesh is coarse, but 2×2×4 k-points changed 15 polarisations by 0.3% at most.", "Another quasi-random arrangement of the dopants changed 48 uniform barriers by 11% on average, and 37 meV per formula unit at most."], "doubts": ["Some of these results are doubtful; see the notes after them."], "starting_state": {"r²SCAN+rVV10": {"a_b_c_A": [5.258, 5.038, 5.069], "volume_per_cation_site_A3": 33.57, "by_element": {"Sc": {"coordination": 6.5, "bond_A": 2.161, "bader_charge_e": 2.13}, "Hf": {"coordination": 6.6, "bond_A": 2.122, "bader_charge_e": 2.73}, "Zr": {"coordination": 6.6, "bond_A": 2.14, "bader_charge_e": 2.69}, "P": {"coordination": 4.0, "bond_A": 1.568, "bader_charge_e": 3.83}, "O": {"coordination": 3.2, "bond_A": 2.094, "bader_charge_e": -1.36}}, "mean_anion_shifts_from_fluorite_A": {"tetragonal_along_a": 0.362, "polar_along_c": 0.256, "antipolar_along_c": 0.294}}, "gap_eV": {"r²SCAN+rVV10": 4.36, "HSE06": 5.5}}, "uniform_reversal": {"by the tetragonal structure": {"motion": "The threefold oxygens go back through their fluorite sites, and the same layers end polar.", "barrier_meV_per_formula_unit": {"r²SCAN+rVV10": 52.4, "r²SCAN": 51.7, "PBEsol": 47.0, "HSE06": 53.4}, "polarisation_uC_per_cm2": {"r²SCAN": 45.7, "PBEsol": 48.6, "LDA": 51.0}, "steepest_slope_as_a_field_there_and_back_MV_per_cm": {"r²SCAN+rVV10": [49.5, 30.0], "r²SCAN": [49.6, 34.6], "PBEsol": [44.9, 26.5], "LDA": [45.5, 22.6]}, "reversed_state's_energy_meV_per_formula_unit": {"r²SCAN+rVV10": 0.3, "r²SCAN": -2.1, "PBEsol": -1.2, "LDA": 0.4}, "r²SCAN+rVV10": {"tetragonal_minimum": "a distorted one, in which only 67% of the Hf and Zr that could have eight bonds keep them", "anions'_mean_travel_against_the_cations_A": 0.515, "effective_charge_of_an_anion_over_that_travel_e": -1.95, "images": {"charge_switched_uC_per_cm2": [0.0, 5.9, 11.5, 17.8, 26.8, 38.8, 49.6, 59.0, 67.5, 73.3, 82.5, 89.5, 95.7], "energy_meV_per_formula_unit": [0.0, 52.3, 21.3, 26.8, 32.0, 19.7, 8.5, 14.9, 22.5, 24.2, 17.3, 5.6, 0.3], "largest_force_left_eV_per_A": 0.04}}, "top": {"r²SCAN+rVV10": {"a_b_c_A": [5.256, 5.047, 5.074], "volume_per_cation_site_A3": 33.65, "by_element": {"Sc": {"coordination": 6.5, "bond_A": 2.16, "bader_charge_e": 2.14}, "Hf": {"coordination": 6.5, "bond_A": 2.121, "bader_charge_e": 2.73}, "Zr": {"coordination": 6.6, "bond_A": 2.14, "bader_charge_e": 2.69}, "P": {"coordination": 3.0, "bond_A": 1.531, "bader_charge_e": 3.63}, "O": {"coordination": 3.2, "bond_A": 2.101, "bader_charge_e": -1.36}}, "mean_anion_shifts_from_fluorite_A": {"tetragonal_along_a": 0.355, "polar_along_c": 0.229, "antipolar_along_c": 0.269}}, "gap_eV": {"r²SCAN+rVV10": 4.28, "HSE06": 5.4}}}, "with the layers changing roles": {"motion": "The spacer layers turn polar as the polar ones turn into spacers. Halfway is the Pbcn structure, or the tetragonal one where the antipolar shift vanishes.", "barrier_meV_per_formula_unit": {"r²SCAN+rVV10": 88.6, "r²SCAN": 64.9, "PBEsol": 81.6, "HSE06": 49.0}, "HSE06_along_the_band": {"about": "The r²SCAN+rVV10 top is image 8, where the start is 0. HSE06 was run on each inner image whose r²SCAN+rVV10 energy over the start is positive and exceeds 80% of HSE06's at that top, and its highest counts as its top. Its own path wasn't relaxed.", "energy_by_image_meV_per_formula_unit": {"3": 32.3, "4": 49.0, "5": 48.8, "6": 37.8, "7": 38.2, "8": 41.7, "9": 48.5, "10": 25.7}}, "another_way": "In r²SCAN+rVV10 this band keeps an antipolar shift halfway, as the Pbcn structure does. A second band to the same state, begun by the tetragonal structure, didn't settle on a saddle. Its highest image lies at 38.9 meV per formula unit.", "polarisation_uC_per_cm2": {"r²SCAN+rVV10": 47.7, "r²SCAN": 45.7, "PBEsol": 48.5, "LDA": 50.8}, "steepest_slope_as_a_field_there_and_back_MV_per_cm": {"r²SCAN+rVV10": [24.4, 19.5], "r²SCAN": [25.5, 15.7], "PBEsol": [19.4, 19.0]}, "reversed_state's_energy_meV_per_formula_unit": {"r²SCAN+rVV10": -3.2, "r²SCAN": -5.1, "PBEsol": -4.5, "LDA": -3.5}, "no_field": "In LDA the band takes another way, or is too irregular for one.", "antipolar_shift_near_halfway_A": {"r²SCAN+rVV10": 0.35, "r²SCAN": 0.36, "PBEsol": 0.35, "LDA": 0.02}, "r²SCAN+rVV10": {"anions'_mean_travel_against_the_cations_A": 0.513, "effective_charge_of_an_anion_over_that_travel_e": -1.95, "images": {"charge_switched_uC_per_cm2": [0.0, 4.1, 5.1, 16.4, 28.0, 37.6, 44.3, 47.7, 51.4, 65.8, 75.2, 85.5, 95.3], "energy_meV_per_formula_unit": [0.0, 19.8, 23.8, 41.3, 71.5, 86.1, 87.0, 86.8, 88.7, 81.3, 46.0, 10.8, -3.2], "largest_force_left_eV_per_A": 0.07}}, "top": {"r²SCAN+rVV10": {"a_b_c_A": [5.597, 4.962, 5.143], "volume_per_cation_site_A3": 35.71, "by_element": {"Sc": {"coordination": 5.9, "bond_A": 2.098, "bader_charge_e": 2.14}, "Hf": {"coordination": 5.7, "bond_A": 2.075, "bader_charge_e": 2.73}, "Zr": {"coordination": 5.7, "bond_A": 2.095, "bader_charge_e": 2.7}, "P": {"coordination": 4.7, "bond_A": 1.688, "bader_charge_e": 3.69}, "O": {"coordination": 2.8, "bond_A": 2.056, "bader_charge_e": -1.36}}, "mean_anion_shifts_from_fluorite_A": {"tetragonal_along_a": 0.534, "polar_along_c": -0.023, "antipolar_along_c": 0.339}}, "gap_eV": {"r²SCAN+rVV10": 4.73, "HSE06": 5.86}}}, "across the cation planes": {"motion": "The threefold oxygens go on through a plane of cations, by the Pbcm structure. That moves charge the opposite way to the other two routes.", "barrier_meV_per_formula_unit": {"r²SCAN+rVV10": 152.3, "r²SCAN": 164.8, "PBEsol": 154.1, "LDA": 150.2, "HSE06": 184.2}, "polarisation_uC_per_cm2": {"r²SCAN+rVV10": 74.3, "r²SCAN": 75.5, "PBEsol": 73.8, "LDA": 73.5}, "steepest_slope_as_a_field_there_and_back_MV_per_cm": {"r²SCAN+rVV10": [35.2, 35.6], "r²SCAN": [36.0, 36.5], "PBEsol": [32.9, 33.8], "LDA": [32.5, 33.3]}, "reversed_state's_energy_meV_per_formula_unit": {"r²SCAN+rVV10": 2.7, "r²SCAN": 2.4, "PBEsol": 2.2, "LDA": 2.4}, "r²SCAN+rVV10": {"anions'_mean_travel_against_the_cations_A": 0.757, "effective_charge_of_an_anion_over_that_travel_e": -2.06, "images": {"charge_switched_uC_per_cm2": [0.0, 7.5, 18.3, 30.2, 50.8, 75.9, 98.6, 118.7, 130.4, 140.9, 148.5], "energy_meV_per_formula_unit": [0.0, 9.8, 76.1, 75.9, 123.6, 152.3, 127.5, 79.7, 74.7, 12.0, 2.7], "largest_force_left_eV_per_A": 0.06}}, "top": {"r²SCAN+rVV10": {"a_b_c_A": [5.27, 4.976, 4.998], "volume_per_cation_site_A3": 32.76, "by_element": {"Sc": {"coordination": 5.6, "bond_A": 2.114, "bader_charge_e": 2.11}, "Hf": {"coordination": 6.0, "bond_A": 2.104, "bader_charge_e": 2.71}, "Zr": {"coordination": 6.2, "bond_A": 2.13, "bader_charge_e": 2.68}, "P": {"coordination": 3.9, "bond_A": 1.56, "bader_charge_e": 3.85}, "O": {"coordination": 2.9, "bond_A": 2.07, "bader_charge_e": -1.36}}, "mean_anion_shifts_from_fluorite_A": {"tetragonal_along_a": 0.35, "polar_along_c": 0.634, "antipolar_along_c": 0.633}}, "gap_eV": {"r²SCAN+rVV10": 4.16, "HSE06": 5.28}}}}, "easiest_uniform_route": {"r²SCAN": "by the tetragonal structure", "PBEsol": "by the tetragonal structure", "HSE06": "with the layers changing roles"}, "lowest_free_path_found": {"search": "PET-MAD relaxed 14 paths, towards 3 reversed states. The one that was kept, by its r²SCAN+rVV10 top, began as the route with the layers changing roles, taken as a moving front. It has 2 high summits in PET-MAD, of which r²SCAN+rVV10 refined 1.", "barrier_meV_per_formula_unit": {"r²SCAN+rVV10": 40.2, "r²SCAN": 38.2, "PBEsol": 35.6, "LDA": 38.4, "HSE06": 38.3}, "r²SCAN+rVV10": {"barrier_eV_per_cell": 1.29, "barrier_over_the_lowest_uniform_one": 0.77, "rows_of_oxygen_at_the_top": {"under a fifth of the way": 13, "on their way": 3, "over four fifths of the way": 0}}, "top": {"r²SCAN+rVV10": {"a_b_c_A": [5.274, 5.049, 5.066], "volume_per_cation_site_A3": 33.72, "by_element": {"Sc": {"coordination": 6.3, "bond_A": 2.132, "bader_charge_e": 2.14}, "Hf": {"coordination": 6.3, "bond_A": 2.113, "bader_charge_e": 2.73}, "Zr": {"coordination": 6.5, "bond_A": 2.139, "bader_charge_e": 2.69}, "P": {"coordination": 3.8, "bond_A": 1.59, "bader_charge_e": 3.72}, "O": {"coordination": 3.1, "bond_A": 2.091, "bader_charge_e": -1.36}}, "mean_anion_shifts_from_fluorite_A": {"tetragonal_along_a": 0.367, "polar_along_c": 0.189, "antipolar_along_c": 0.217}}, "gap_eV": {"r²SCAN+rVV10": 4.48, "HSE06": 5.61}}}, "changes": {"from": "Hf0.5Zr0.5O2, stress-free", "the barrier to uniform reversal by the tetragonal structure, in meV per formula unit": {"r²SCAN+rVV10": -9.8, "r²SCAN": -9.4, "PBEsol": -12.2, "LDA": -9.0, "HSE06": -6.0, "methods_agree_on_the_sign": "yes"}, "the barrier to uniform reversal with the layers changing roles, in meV per formula unit": {"r²SCAN+rVV10": -9.7, "r²SCAN": -5.2, "PBEsol": -15.7, "HSE06": -5.3, "methods_agree_on_the_sign": "yes among these, but there is no value in LDA"}, "the barrier to uniform reversal across the cation planes, in meV per formula unit": {"r²SCAN+rVV10": 4.1, "r²SCAN": 3.0, "PBEsol": 1.7, "LDA": 1.9, "HSE06": 2.7, "methods_agree_on_the_sign": "too close to tell"}, "the barrier on the lowest free path found, in meV per formula unit": {"methods_agree_on_the_sign": "yes", "note": "The two paths lead to different reversed states, by different routes, which the methods can rank differently."}, "the polarisation that reverses by the tetragonal structure, in μC/cm²": {"r²SCAN+rVV10": -5.9, "r²SCAN": -6.3, "PBEsol": -5.9, "LDA": -5.7, "methods_agree_on_the_sign": "yes"}, "the polarisation that reverses across the cation planes, in μC/cm²": {"r²SCAN+rVV10": 7.0, "r²SCAN": 7.0, "PBEsol": 6.8, "LDA": 6.8, "methods_agree_on_the_sign": "yes"}}, "r²SCAN+rVV10_structure_at_the_top_by_the_tetragonal_structure": {"cell_A": [[10.512, 0.0, 0.0], [0.0, 10.094, 0.0], [0.0, 0.0, 10.147]], "fractional_positions": {"Sc": "0.0126 0.0111 0.0040", "Hf": "0.0135 0.0117 0.4970; 0.9840 0.2433 0.7538; 0.0043 0.5194 0.5012; 0.9846 0.7476 0.2481; 0.2653 0.2265 0.5133; 0.2516 0.7419 0.4908; 0.4930 0.2418 0.2495; 0.4841 0.2413 0.7558; 0.5170 0.5128 0.9944; 0.5253 0.5038 0.5080; 0.4838 0.7476 0.2367; 0.7335 0.0124 0.7511; 0.7703 0.2450 0.9996; 0.7676 0.2412 0.5026; 0.7665 0.7473 0.9978", "Zr": "0.9871 0.2531 0.2495; 0.0225 0.5157 0.0151; 0.9840 0.7480 0.7562; 0.2305 0.0134 0.2469; 0.2312 0.9998 0.7549; 0.2587 0.2425 0.9932; 0.2295 0.5074 0.7457; 0.2621 0.7383 0.9980; 0.5105 0.0086 0.9970; 0.5116 0.0013 0.4945; 0.4798 0.7406 0.7402; 0.7397 0.0137 0.2444; 0.7313 0.5133 0.2488; 0.7393 0.5107 0.7560; 0.7610 0.7518 0.5025", "P": "0.2689 0.4477 0.3119", "O": "0.1380 0.1557 0.1291; 0.1181 0.1531 0.3814; 0.1351 0.1392 0.6304; 0.1172 0.1476 0.8760; 0.0887 0.4236 0.1982; 0.1844 0.4078 0.4297; 0.0697 0.4034 0.6675; 0.1855 0.4130 0.9298; 0.1210 0.6721 0.1165; 0.0975 0.6569 0.3871; 0.1348 0.6425 0.6249; 0.1164 0.6388 0.8717; 0.0661 0.9212 0.1870; 0.1827 0.9165 0.4275; 0.0677 0.9061 0.6690; 0.1786 0.9063 0.9230; 0.3875 0.1236 0.1251; 0.3687 0.1113 0.3769; 0.3881 0.1063 0.6252; 0.3645 0.1090 0.8737; 0.3158 0.3570 0.2024; 0.4103 0.3618 0.4189; 0.3191 0.3366 0.6844; 0.4343 0.3406 0.9379; 0.4008 0.6287 0.1012; 0.3236 0.5863 0.3315; 0.3808 0.6058 0.5987; 0.3690 0.6038 0.8584; 0.3230 0.8559 0.1658; 0.4243 0.8301 0.4170; 0.3163 0.8403 0.6650; 0.4297 0.8494 0.9093; 0.6379 0.1506 0.1269; 0.6141 0.1464 0.3775; 0.6350 0.1445 0.6264; 0.6146 0.1452 0.8771; 0.5654 0.4117 0.1772; 0.6783 0.4020 0.4272; 0.5682 0.4079 0.6826; 0.6858 0.4120 0.9309; 0.6400 0.6478 0.1239; 0.5974 0.6377 0.3721; 0.6367 0.6392 0.6235; 0.6167 0.6486 0.8721; 0.5703 0.9114 0.1709; 0.6763 0.9084 0.4169; 0.5719 0.9040 0.6659; 0.6804 0.9120 0.9239; 0.8859 0.1160 0.1243; 0.8666 0.1130 0.3746; 0.8868 0.1087 0.6245; 0.8621 0.1139 0.8715; 0.8256 0.3522 0.1726; 0.9309 0.3490 0.4269; 0.8192 0.3442 0.6765; 0.9379 0.3463 0.9284; 0.8831 0.6096 0.1326; 0.8538 0.6128 0.3822; 0.8857 0.6107 0.6314; 0.8665 0.6096 0.8821; 0.8197 0.8484 0.1709; 0.9251 0.8519 0.4248; 0.8174 0.8468 0.6760; 0.9296 0.8467 0.9248"}}, "notes_on_the_results": {"doubts": ["In LDA the band with the layers changing roles settled on another way than in r²SCAN+rVV10, so its top (34.3 meV per formula unit) isn't counted as this route's barrier.", "In r²SCAN the band with the layers changing roles turns sharply at its highest image, which thus wasn't climbing when the band ended. So that barrier is only that image's height, and may be no saddle's."]}, "run_times": ["tighter r²SCAN+rVV10 relaxations of the phases in our DFT code, 12 runs (96 atoms): 68 to 113 s each on 8 vCPUs (AMD EPYC 9755).", "one route's r²SCAN+rVV10 relaxations and elastic bands in our DFT code, with starts and steps from PET-MAD, 5 runs (96 atoms): 944 to 2,425 s each on 8 vCPUs (AMD EPYC 9755).", "a search for paths with PET-MAD, and its r²SCAN+rVV10 saddles in our DFT code, 2 runs (96 atoms): 847 to 2,006 s each on 16 vCPUs (Intel Xeon 6975P-C).", "r²SCAN+rVV10 single points in our DFT code, with a search for lower electronic states and Bader charges (96 atoms): 2,458 s on 8 vCPUs (AMD EPYC 9755).", "the phases, bands and saddle relaxed again in r²SCAN, in our DFT code, with steps from PET-MAD (96 atoms): 4,539 s on 8 vCPUs (AMD EPYC 9755).", "tighter r²SCAN relaxations of the phases in our DFT code (96 atoms): 322 s on 8 vCPUs (AMD EPYC 9755).", "r²SCAN single points in our DFT code, with a search for lower electronic states (96 atoms): 827 s on 8 vCPUs (AMD EPYC 9755).", "the phases, bands and saddle relaxed again in PBEsol, in our DFT code, with steps from PET-MAD (96 atoms): 1,834 s on 8 vCPUs (AMD EPYC 9755).", "tighter PBEsol relaxations of the phases in our DFT code (96 atoms): 237 s on 8 vCPUs (AMD EPYC 9755).", "PBEsol single points in our DFT code, with a search for lower electronic states (96 atoms): 227 s on 8 vCPUs (AMD EPYC 9755).", "the phases, bands and saddle relaxed again in LDA, in our DFT code, with steps from PET-MAD (96 atoms): 4,156 s on 8 vCPUs (AMD EPYC 9755).", "tighter LDA relaxations of the phases in our DFT code (96 atoms): 183 s on 8 vCPUs (AMD EPYC 9755).", "LDA single points in our DFT code, with a search for lower electronic states (96 atoms): 192 s on 8 vCPUs (AMD EPYC 9755).", "HSE06 single points in our DFT code, with a search for lower electronic states, 2 runs (96 atoms): 66 to 67 s each on one H100.", "r²SCAN+rVV10 single points in our DFT code, with a search for lower electronic states and Berry phases (96 atoms): 2,524 s on 8 vCPUs (AMD EPYC 9755).", "r²SCAN single points in our DFT code, with a search for lower electronic states and Berry phases (96 atoms): 2,586 s on 8 vCPUs (AMD EPYC 9755).", "PBEsol single points in our DFT code, with a search for lower electronic states and Berry phases (96 atoms): 750 s on 8 vCPUs (AMD EPYC 9755).", "LDA single points in our DFT code, with a search for lower electronic states and Berry phases (96 atoms): 587 s on 8 vCPUs (AMD EPYC 9755).", "r²SCAN+rVV10 single points in our DFT code, with a search for lower electronic states, 3 runs (96 atoms): 222 to 309 s each on 8 vCPUs (AMD EPYC 9755)."]}